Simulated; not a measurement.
{"formula": "Hf4Co3Al16", "space_group": "P4/mmm", "property": "optical response and colour of a metal", "method": {"name": "r²SCAN", "program": "dft", "known_error": "In our tests on 21 metals, its reflectance near 633 nm missed the measured one by 4 percentage points in the median, but by 19 to 28 in copper, TiN and AuAl₂, and in an earlier test by 38 in VN."}, "notes": ["The spectrum is that of independent particles, without local fields or spin–orbit coupling. The free electrons' damping isn't calculated, but taken as 0.1 eV. The transitions between bands are smeared by 0.1 eV, and their lifetimes, which would smooth peaks and dips, are left out.", "A reflectance is a flat surface's at normal incidence, and the colour is that of its mirror reflection in daylight. They and ε are means over polarisations. The film is free-standing and has that mean ε, and the sunlight is AM1.5G. The sphere is far smaller than the wavelength, and a value for a range is a mean over photon energy.", "The lowest plasmon is taken as the first energy at which ε₁ rises through zero with an ε₂ under 2, or under 5 if that zero is sharp. The strongest peak of energy loss can lie far higher. Over 8 eV ε₁ often grazes zero, so the plasmon can be many eV wide, and another zero could have counted. Its energy hasn't been tested against measurement.", "The remaining notes are on the crystal's structure and ground state.", "r²SCAN puts the magnetic metals Cr, Fe and Co too low in energy beside many of their compounds, so one that has been made can seem unstable, most of all where that element is among its competing phases."], "structure": {"cell": {"a": 5.827, "c": 10.742}, "sites": [["Hf", "4i", 0, 0.5, 0.1914], ["Co", "1a", 0, 0, 0], ["Co", "2e", 0, 0.5, 0.5], ["Al", "2g", 0, 0, 0.2136], ["Al", "2h", 0.5, 0.5, 0.195], ["Al", "4j", 0.2758, 0.2758, 0], ["Al", "8r", 0.2534, 0.2534, 0.3802]], "relaxed_in": "r²SCAN", "starting_structure": "a calculated one from the Alexandria database"}, "values": {"unscreened_plasma_energy_of_free_electrons_eV": 3.25, "least_unscreened_plasma_energy_over_polarisations_eV": 2.21, "polarisation_of_plasmon_and_onset": "across c", "lowest_plasmon_eV": 16.73, "interband_onset_eV": null, "reflectance_percent": {"450 nm": 51, "550 nm": 53, "633 nm": 56, "650 nm": 57}, "permittivity_at_633_nm": {"ε1": 0.11, "ε2": 23}, "interband_ε2": {"0.5 eV": 54, "0.75 eV": 42, "1 eV": 37, "1.25 eV": 35, "1.5 eV": 30, "2 eV": 23, "3 eV": 17, "5 eV": 12}, "colour_CIELAB": {"L*": 78, "a*": 2, "b*": 3, "C*": 3}, "sunlight_absorbed_by_an_opaque_piece_percent": 43, "daylight_through_a_10_nm_film_percent": 22, "width_of_hyperbolic_range_eV": 0.0, "absorption_of_a_small_sphere_in_water_um2_per_um3": {"400 to 700 nm": 13, "700 to 1350 nm": 4.3}, "mean_interband_ε2_from_800_to_2500_nm": 38}, "ground_state": {"method": "r²SCAN", "program": "dft", "energy_above_hull_meV_per_atom": 64, "magnetic_order": "none"}, "notes_on_the_results": {"notes": ["The free electrons' plasma energy is 3.25 eV (3.7 across c and 2.2 along c). The plasmon is given for light polarised across c, where the crystal conducts best. That polarisation's ε₁ first rises through zero at 0.79 eV, but with an ε₂ of 45 that is too damped to count as a plasmon. The lowest zero that is sharp, or has little loss, is the plasmon at 16.73 eV.", "For light polarised across c, the ε₂ of the transitions between bands is already over 1 at 0.3 eV, the lowest energy that is looked at, so no onset is given. A clear window, in which it stays under 1 just above the plasmon, is looked for only where the plasmon lies under 5 eV.", "At 633 nm, by axis, ε is −1.0 + 22i across c and 2.4 + 26i along c.", "The absorption of a small sphere of it in water has no strong, clear peak between 0.5 and 5 eV, but rises to 45 μm² per μm³ by 5 eV. The sphere's plasmon needs ε₁ near −3.5 and a small ε₂.", "From 1.70 eV to 2.19 eV, ε₁ is negative for one polarisation and positive for another, and that is the widest of several such stretches. But to count as hyperbolic it has to be larger in size than ε₂ in both, and no such range is 0.05 eV wide. Within that stretch it comes nearest at 1.88 eV, where ε is −1.4 + 24i across c and 2.5 + 27i along c."]}, "run_times": {"this_property": ["r²SCAN single point with independent-particle optics (23 atoms, 192 k-points, 48-point k-mesh for the optics, 248 bands, k·p interpolation between the k-points): 34 s on 16 vCPUs (AMD EPYC)."]}}